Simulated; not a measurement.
{"formula": "Cs3Y3USe8", "space_group": "R-3m", "property": "electric field gradients and quadrupole couplings", "method": {"name": "r²SCAN+rVV10", "program": "dft", "known_error": "In our tests on 74 crystals, none a known magnet or with a U, 83 quadrupole couplings lay typically 10% from the measured ones, but small ones can be far off, and in four salts with nearly degenerate d orbitals Fe's Mössbauer splittings were mostly 1.6 to 3 times too large."}, "notes": ["The gradients are for atoms at rest. Vzz is the tensor's principal value of largest size. A coupling is the size of eQVzz/h, for the isotope's tabulated quadrupole moment Q (Stone, IAEA, INDC(NDS)-0833, 2021). A site's number counts its element's sites in the structure's order.", "Spin–orbit coupling is left out, which can move the gradients at and beside U. In our tests it moved some heavy elements' by next to nothing, and Bi's in Bi₂Se₃ by over half.", "The remaining notes are on the crystal's structure and ground state.", "A partly filled 5f shell has several states in r²SCAN, and a calculation can end in one that is up to 0.1 eV per atom above the lowest, with another gap and another ranking of the magnetic orders.", "The ground state's moments on uranium are the spins alone, without the orbital moments that spin–orbit coupling brings. The real moments on uranium, and their order, may be quite different, or they may vanish.", "r²SCAN puts the filled 5f levels of uranium too high and the empty ones too low, so the real gap may be much wider than r²SCAN's.", "r²SCAN+rVV10 can choose the wrong magnetic order, or give one to a crystal that really has none."], "caution": "Some of these results are doubtful; see the notes after them.", "structure": {"cell": {"a": 8.354, "c": 25.293}, "sites": [["Cs", "9d", 0.5, 0, 0.5], ["Y", "9e", 0.5, 0, 0], ["U", "3a", 0, 0, 0], ["Se", "6c", 0, 0, 0.2716], ["Se", "18h", 0.1658, 0.8342, 0.0615]], "relaxed_in": "r²SCAN+rVV10", "starting_structure": "a calculated one from the Alexandria database"}, "values": {"sites": {"Cs": {"Vzz_1e21_V_per_m2": -13.0, "asymmetry": 0.5, "Vzz_axis": "along c", "isotope": "133Cs", "quadrupole_coupling_size_MHz": 1.08, "highest_NQR_line_MHz": 0.225}, "Y": {"Vzz_1e21_V_per_m2": 1.7, "asymmetry": 0.19}, "U": {"Vzz_1e21_V_per_m2": null}, "Se1": {"Vzz_1e21_V_per_m2": -0.22, "asymmetry": 0.25}, "Se2": {"Vzz_1e21_V_per_m2": 0.98, "asymmetry": 0.94}}}, "ground_state": {"method": "r²SCAN+rVV10", "program": "dft", "energy_above_hull_meV_per_atom": 0, "magnetic_order": "ferromagnetic", "kind_of_order_is_decided_in_this_method": false}, "notes_on_the_results": {"notes": ["In 10²¹ V/m², Vzz comes out as −6.82 (asymmetry 0.84) at U. That isn't given as a value, since the f shell may be partly filled, and this calculation can't be relied on for which of its orbitals are filled.", "The gradients are those of the magnetic state, whose order, uneven filling of the orbitals or slight distortion can give a site a gradient or an asymmetry that the structure's symmetry forbids. Where it makes a site's atoms differ, the largest is given. Vzz runs from +1.42 to +1.70 at Y and from −0.71 to +0.98 at Se2. An NQR line leaves out the hyperfine field of that order, which would split it.", "Where the asymmetry is near 1, Vzz's sign and axis say little.", "The remaining notes are on the crystal's structure and ground state.", "The magnetic order is undecided, since the lowest states are too close to rank with confidence.", "A distortion to a lower symmetry strains the crystal by up to 0.2% and shifts atoms by up to 0.01 Å, which is averaged out in the structure that is given."]}, "run_times": {"this_property": ["r²SCAN+rVV10 single point with electric field gradients (15 atoms, 84 k-points, spin-polarised): 5.3 min on 16 vCPUs (Intel Xeon)."]}}